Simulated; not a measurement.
{"series": "The residual resistivity of aluminides with Si on sites of Al, about 12 for each 100 of all the crystal's sites", "what_changes": "the host", "about": "These values are gathered from the members' own records, and the series may have further members that aren't given here. A pair of members is compared in the methods that have both. The methods disagree on it if two put it in opposite orders, each by more than any stated margin, and it's otherwise too close to tell if one is within that margin. Signs are counted likewise. A percentage is null where the mean size is within the margin. Agreement between methods doesn't show that they're right.", "quantities": [{"quantity": "the residual resistivity, in µΩ·cm", "methods_and_checks": ["The Kubo–Greenwood formula on plane-wave DFT in VASP, with our own extrapolation from an added scattering rate η to none, in three random supercells of about 200 sites, with their atoms at rest after relaxations by a learned potential and then PBEsol. The cells' scatter leaves a value unsure by several per cent or more, in all the methods alike, so close members' order is unsure. We didn't calculate whether a crystal would hold so much disorder. We compared about 680 of our results with about 3 defects for each 100 sites, in PBEsol, with the dilute limit by another method and program, which they needn't match exactly. In hosts with ample carriers, about 530 defects with no spin gave a median of 0.99 times that limit, with four fifths between 0.78 and 1.22 times, and all between 0.3 and 2.5. Another 70 weak scatterers, whose limit is under 5 µΩ·cm, gave 0.8 to 2.3 times, and 34 that were run with spin 0.2 to 1.9. In semimetals and other hosts with few carriers, 46 gave 0.1 to 3.3 times. That leaves out the cases that we call unresolved and ten whose guests lay in another place, and no larger amount was compared. The functionals share these errors, so their spread is no bound on them. This method narrowly passed its lab check on crystals. r²SCAN (or PBEsol, for three with moments) was off by a factor of 1.32 on average, where our limit for passing is 1.35, against the measured residual resistivities of 21 crystals with 2 to 26% of vacancies or solutes. It gave 0.6 to 1.3 times the measured value, but 3.5 times for one nitride whose perfect crystal is unstable. It put in the right order all ten pairs that differ only in amount, and whose measured values differ by over 20%. None had interstitials or exchanged atoms, and none was of NiAl, TiN, Ru, Mo, Rh or Ir."], "members": [{"member": "Al3Sc (L12), with 12.0 for each 100 of all its sites, which is 16% of its Al sites", "r²SCAN": 20.0, "PBEsol": 20.2, "LDA": 20.5}, {"member": "CuAl2 (θ phase), with 11.9 for each 100 of all its sites, which is 18% of its Al sites", "r²SCAN": 13.9, "PBEsol": 12.4, "LDA": 12.2}, {"member": "IrAl (CsCl type), with 11.8 for each 100 of all its sites, which is 24% of its Al sites", "note": "In r²SCAN and PBEsol the cells differ so much that the value is over 15% unsure. In r²SCAN, PBEsol and LDA a higher range of η moves the value by over 20%. The perfect crystal should give zero, but gives 1.2 µΩ·cm in r²SCAN, 2.0 µΩ·cm in PBEsol and 2.2 µΩ·cm in LDA, as the fit can take low transitions between a crystal's own bands for scattering. This value may be too high by about as much. A cell changed its shape by 8%, which a film's surroundings might not allow. So it may no longer have the named structure.", "r²SCAN": 7.9, "PBEsol": 8.1, "LDA": 8.1}, {"member": "NiAl (CsCl type), with 11.8 for each 100 of all its sites, which is 24% of its Al sites", "r²SCAN": 7.8, "PBEsol": 7.6, "LDA": 7.6}, {"member": "RhAl (CsCl type), with 11.8 for each 100 of all its sites, which is 24% of its Al sites", "note": "In r²SCAN, PBEsol and LDA the cells differ so much that the value is over 15% unsure. In r²SCAN, PBEsol and LDA a higher range of η moves the value by over 20%. A cell changed its shape by 5%, which a film's surroundings might not allow.", "r²SCAN": 12.6, "PBEsol": 12.3, "LDA": 12.3}, {"member": "RuAl (CsCl type), with 11.8 for each 100 of all its sites, which is 24% of its Al sites", "r²SCAN": 4.4, "PBEsol": 4.2, "LDA": 4.2}], "agreement": {"margin": 2.0, "all methods": {"on_each_member's_sign": {"agree": 6, "disagree": 0}, "on_each_pair's_order": {"agree": 13, "disagree": 0, "too_close_to_tell": 2}}, "PBEsol against r²SCAN": {"on_each_member's_sign": {"agree": 6, "disagree": 0}, "on_each_pair's_order": {"agree": 13, "disagree": 0, "too_close_to_tell": 2}, "mean_difference": -0.3, "mean_absolute_difference_as_percent_of_the_mean_size": 3.9, "mean_absolute_difference_in_changes_between_members_as_percent_of_their_mean_size": 9.9}, "LDA against r²SCAN": {"on_each_member's_sign": {"agree": 6, "disagree": 0}, "on_each_pair's_order": {"agree": 13, "disagree": 0, "too_close_to_tell": 2}, "mean_difference": -0.283, "mean_absolute_difference_as_percent_of_the_mean_size": 4.7, "mean_absolute_difference_in_changes_between_members_as_percent_of_their_mean_size": 12.4}}}]}